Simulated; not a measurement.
{"material": "amorphous C₈₄H₁₁Si₅ at 2.723 g/cm³", "nominal_atomic_percent": {"C": 84.0, "H": 11.0, "Si": 5.0}, "how_its_cells_were_made": "Learned potentials (NEPs) cooled 6 melts of about 108 atoms (starting temperature 4000 K) at 35 to 560 K/ps, at the stated density. Of several coolings of each, the amorphous one of lowest energy was annealed by the learned potential PET-MAD. The amorphous ones were 6 from NEP89. VASP, in r²SCAN+rVV10 without spin, then relaxed each glass's atoms at 0 K. Springs hindered gas molecules from forming while it was hot. The density is an input. So fast a quench leaves far more dangling bonds than a real film has, and the composition may really crystallise or unmix.", "cell": "Number 5 of 6. One cell's values scatter about the glass's.", "atoms_in_the_cell": {"C": 91, "H": 12, "Si": 5}, "structure": {"method": "A learned potential's quench, last relaxed in r²SCAN+rVV10 by our DFT code.", "cubic_cell_side_angstrom": 9.124, "positions_angstrom": {"C": [[7.75, 5.41, 2.49], [2.79, 3.29, 3.96], [0.41, 0.44, 8.75], [2.48, 5.88, 7.08], [7.56, 8.33, 7.38], [0.42, 8.35, 6.09], [6.86, 0.56, 6.88], [7.08, 1.79, 4.58], [3.47, 3.94, 0.03], [9.09, 0.77, 6.13], [8.15, 2.33, 7.99], [5.87, 2.43, 4.66], [5.84, 2.61, 7.99], [0.13, 1.45, 7.55], [6.61, 6.07, 6.83], [1.13, 1.61, 5.58], [4.7, 2.63, 7.05], [5.11, 4.55, 5.33], [4.54, 3.12, 0.82], [7.62, 0.77, 5.55], [3.41, 4.28, 2.88], [5.17, 8.09, 7.44], [5.88, 3.26, 0.08], [5.33, 3.2, 5.81], [0.04, 1.95, 3.03], [7.51, 0.52, 1.08], [5.62, 5.96, 5.67], [6.93, 1.18, 2.27], [7.98, 6.26, 6.2], [8.39, 5.46, 4.98], [3.49, 7.83, 2.91], [6.95, 1.85, 7.63], [7.09, 3.92, 0.43], [5.42, 0.19, 6.89], [4.06, 8.73, 4.02], [6.2, 7.39, 0.4], [7.4, 8.48, 4.99], [0.61, 5.61, 8.64], [3.78, 5.4, 9.09], [6.9, 5.06, 1.35], [3.47, 6.25, 8.1], [4.6, 7.58, 0.57], [1.27, 6.45, 7.7], [9.02, 5.45, 1.9], [3.34, 3.32, 7.7], [7.4, 8.08, 1.13], [3.84, 8.49, 1.52], [5.99, 6.02, 0.93], [8.12, 7.73, 6.03], [0.96, 3.82, 6.91], [2.87, 8.78, 8.07], [2.33, 8.56, 1.3], [1.94, 0.16, 0.05], [8.27, 3.57, 8.69], [9.08, 4.05, 5.51], [0.28, 4.33, 8.21], [4.67, 3.52, 2.33], [8.92, 0.98, 0.85], [6.38, 8.07, 4.19], [6.07, 6.42, 4.21], [2.19, 4.58, 2.04], [0.93, 7.89, 3.52], [8.55, 7.45, 0.43], [7.33, 5.62, 3.84], [5.44, 9.01, 3.67], [7.7, 1.68, 3.24], [3.95, 7.7, 8.24], [1.66, 2.48, 1.0], [2.22, 3.73, 0.9], [6.41, 7.38, 7.79], [1.08, 5.09, 2.59], [5.5, 1.01, 2.63], [2.44, 4.34, 6.84], [4.43, 1.17, 6.86], [2.47, 1.6, 0.17], [4.55, 6.11, 1.0], [1.44, 8.3, 4.95], [8.86, 8.23, 8.33], [2.52, 2.05, 7.82], [3.6, 2.05, 3.89], [4.45, 0.73, 1.55], [3.24, 0.83, 7.4], [0.46, 1.89, 1.61], [0.8, 7.71, 7.43], [2.1, 0.53, 5.1], [2.03, 8.07, 2.54], [9.06, 6.2, 0.63], [3.22, 0.82, 4.22], [3.93, 1.7, 0.79], [4.96, 2.32, 3.33], [1.26, 2.28, 7.02]], "H": [[4.06, 8.18, 4.98], [8.66, 5.97, 6.96], [8.23, 3.4, 5.74], [0.55, 1.04, 3.39], [5.55, 4.16, 2.37], [4.76, 6.59, 5.92], [6.57, 5.14, 7.41], [2.65, 0.31, 6.02], [9.11, 8.37, 3.21], [6.93, 0.81, 0.21], [5.42, 4.44, 4.3], [7.35, 7.77, 2.17]], "Si": [[0.79, 6.08, 4.1], [4.27, 6.09, 3.04], [3.27, 4.53, 5.19], [0.93, 2.97, 4.31], [2.55, 6.71, 5.36]]}}, "density": {"method": "It's an input.", "g_per_cm3": 2.72}, "pressure": {"method": "The static pressure at that density, in r²SCAN+rVV10 by our DFT code.", "known_error": "It was within 1.5 GPa of VASP's in 19 films. It depends on the quench, and isn't a prediction of a deposited film's stress.", "gpa": 4.6}, "thermal_conductivity": {"method": "Calculated by the harmonic theory of Allen and Feldman, in r²SCAN+rVV10 without spin, by our plane-wave PAW DFT code. That relaxed the cell's atoms again at its volume, to 0.003 eV/Å, and found its force constants by perturbation theory, at 500 eV and the k-point (¼, ¼, ¼). They were interpolated to 4×4×4 wavevectors. The long-ranged forces of the Born charges are left out in this cell, where the filled and empty levels at that k-point, which may be a defect's, lie within 0.5 eV, and the levels there are smeared by 0.05 eV. A mode's diffusivity sums its couplings to the others by the heat flux, and we gave that sum's delta function a Gaussian's standard deviation of 2.7 meV, which is four spacings of the lower half of the modes. The modes have Bose–Einstein statistics, and the structure is frozen at every temperature. Anharmonicity, the long free paths of sound waves, any electrons' heat and a film's interfaces are left out.", "known_error": "It failed its check, and can read far too low. For 17 films of silicon nitride, silicon and carbon at room temperature, it gave a median 0.7 of the measured value, and 0.4 to 1.0 for eight in ten. It told them apart no better than one constant does. Hydrogenated silicon came out at a third of the measured value, and a bulk diamond-like carbon at under a tenth. Three carbon films read 0.8 to 1.5 at room temperature, and 0.4 to 0.9 at 100 K.", "cautions": ["Some of these results are doubtful; see the notes after them."], "at_300_k_w_per_m_k": 1.62, "along_x_y_and_z_at_300_k_w_per_m_k": [1.7, 1.7, 1.45], "by_temperature_w_per_m_k": {"100 K": 0.395, "150 K": 0.73, "200 K": 1.06, "250 K": 1.36, "300 K": 1.62, "400 K": 1.99, "500 K": 2.24, "600 K": 2.41}, "notes_on_the_results": {"cautions": ["In this cell, halving or doubling the Gaussian changes the value at 100 K by 31%."]}}, "run_times": ["r²SCAN+rVV10 relaxation, perturbation theory and Allen–Feldman sums in our DFT code (108 atoms): 353 s on 16 vCPUs (AMD EPYC)."]}